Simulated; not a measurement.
{"formula": "LaY2Cu", "space_group": "P4mm", "property": "Bader charges", "method": {"name": "r²SCAN, with Bader's analysis of the density", "program": "our DFT code", "known_error": "In our tests on over 100 crystals, our DFT code's and VASP's mean charges of an element differed by 0.01 e in the median, and by about 0.3 e at most, in perchlorates, where our DFT code's match a calculation with all the electrons."}, "notes": ["Sites are numbered by element in the order of the structure's list, and are given only where an element's atoms differ by 0.05 e or more.", "A Bader charge is not an oxidation state: in a salt it's usually smaller, and in an alloy it also counts how the atoms share the space.", "Our own script averages the atoms' charges, and gives any maximum of the density on a bond between two like atoms of a non-metal or metalloid to those atoms.", "Electrons between the atoms, as in an electride, count as an atom's unless the density has a maximum there.", "The remaining notes are on the crystal's structure and ground state.", "r²SCAN can give a metal moments that are too large, or that the real one lacks, and can choose the wrong order."], "values": {"mean_charges_e": {"La": 0.62, "Y": 0.49, "Cu": -1.6}, "charges_of_unlike_sites_e": {"Y1": 1.01, "Y2": -0.03}, "mean_basin_volumes_Å3": {"La": 31.4, "Y": 28.4, "Cu": 27.1}}, "structure": {"cell": {"a": 3.6, "c": 8.898}, "sites": [["La", "1a", 0, 0, 0], ["Y", "1a", 0, 0, 0.3878], ["Y", "1b", 0.5, 0.5, 0.6714], ["Cu", "1b", 0.5, 0.5, 0.2198]], "relaxed_in": "r²SCAN", "starting_structure": "a calculated one from the Alexandria database"}, "ground_state": {"method": "r²SCAN", "program": "our DFT code", "energy_above_hull_meV_per_atom": 80, "magnetic_order": "ferromagnetic"}, "run_times": {"this_property": ["Our DFT code, r²SCAN single point with Bader charges (4 atoms, 1,936 k-points, spin-polarised): 4.7 min on 4 vCPUs (Intel Xeon)."]}}